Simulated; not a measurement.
{"formula": "Y2PbAt2", "space_group": "R-3m", "property": "spin–orbit splittings at the band edges", "method": {"name": "r²SCAN with spin–orbit coupling", "program": "dft", "known_error": "In our tests on 11 semiconductors with no atom heavier than tellurium, r²SCAN's split-off energies were typically 5% under the measured ones (in Carrier and Wei, arXiv:cond-mat/0403409), while its gaps are usually too narrow, and its spin splittings have had only one test against measurement (Sakano et al., arXiv:1205.3005)."}, "notes": ["The bands, and so the gap, were made self-consistent with spin–orbit coupling, with no atom moved.", "The remaining notes are on the crystal's structure and ground state.", "Nearly all the compounds of At from which the hull is built are copies of like elements' compounds, so a missing competing phase is likelier than usual.", "Spin–orbit coupling, left out unless a result names it, is strong in At. In our r²SCAN tests it raised four astatides' formation energies by 0.2 eV per At atom, lowered KAtF₄'s by as much, and narrowed the astatides' gaps by up to 0.9 eV.", "Without spin–orbit coupling, the gap in r²SCAN+rVV10 of a compound of Pb, Bi or Po can be far wider than the real one, as it is in PbTe and Bi₂Te₃.", "With spin–orbit coupling a gap in r²SCAN+rVV10 is usually too narrow, so it needn't be nearer the real one than the gap without."], "values": {"r²SCAN_gap_without_the_coupling_eV": 0.31, "r²SCAN_gap_with_the_coupling_eV": 0.0}, "structure": {"cell": {"a": 4.43, "c": 32.565}, "sites": [["Y", "6c", 0, 0, 0.3847], ["Pb", "3a", 0, 0, 0], ["At", "6c", 0, 0, 0.2195]], "relaxed_in": "r²SCAN+rVV10", "starting_structure": "a guess, made by putting other elements into another crystal's structure, with its cell estimated from like compounds, by learned potentials and a fit to DFT's volumes"}, "ground_state": {"method": "r²SCAN+rVV10", "program": "dft", "energy_above_hull_meV_per_atom": 0, "magnetic_order": "none"}, "notes_on_the_results": {"notes": ["With the coupling any gap is under 0.05 eV in this functional, so there are no band edges to tell of.", "The remaining notes are on the crystal's structure and ground state.", "Spin–orbit coupling takes the ground state's density of states at the Fermi level from 0.00 to 0.13 per eV per atom."]}, "run_times": {"this_property": ["r²SCAN single point, 2 runs (5 atoms): 4 s (50 k-points) and 16 s (338 k-points) on 4 vCPUs (Intel Xeon).", "r²SCAN single point with band energies, 2 runs (5 atoms, 121 k-points): 11 s (bands at 33 k-points) and 23 s (bands at 95 k-points) on 4 vCPUs (Intel Xeon).", "r²SCAN+SOC single point with band energies (5 atoms, 100 k-points, with a search for the band edges over many further k-points): 85 s on 16 vCPUs (Intel Xeon).", "Together these used 26 vCPU-minutes."]}}